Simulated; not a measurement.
{"property": "core-level binding energies and their shifts (XPS)", "surface": "AlN(0001), with NH₂ on three in four of the top Al atoms and NH₃ on the rest", "species": "CO2 (carbon dioxide), after a reaction on the surface. It has become CH2NO2 (with NH2 from the slab, bonded to the surface's Al). Within the slab 1 Al–N bond opened.", "structure_from": "r²SCAN+rVV10 in our DFT code relaxed it, after a search with a learned potential. That search was for the whole adsorbate and met this product on the way, so other products may lie lower, and the barrier to it wasn't calculated. In that functional it lies at -1.02 eV from the clean slab and the free adsorbate.", "series": ["Core levels of the products of the adsorption of oxidants on AlN(0001), with NH₂ on three in four of the top Al atoms and NH₃ on the rest, changing the oxidant", "Core levels of the products of the adsorption of CO2 on NHx-ended nitrides, changing the nitride"], "slab": "The slab was cut from the bulk crystal, with 4 bilayers, and H on three in four of the back's N atoms, which fills its bands. The lowest 2 bilayers and those H are held. The best arrangements from annealing with the learned potential PET-MAD-S were at most 0.01 eV lower in DFT. Here its cell has 60 N, 48 Al, 36 H, 2 O and C in all, on 1.00 nm², which makes 1.00 of the added species per nm². The slab is undoped, so the field of the crystal's spontaneous polarisation isn't screened by carriers. Its lowest empty level lies at its back, which narrows its gap and can take an adsorbate's electron.", "definition": "A binding energy is the energy that takes one electron out of that atom's core shell, with the other electrons relaxed and the nuclei held, as in the main line of an X-ray photoelectron spectrum (XPS). It counts from the clean face's vacuum level, with the substrate's own lines held where they are on the clean face, as spectra are aligned in practice. A measured spectrum counts from the sample's Fermi level, and so lies several eV lower, so it's the distances between the lines here, the substrate's included, that compare with one. A shift is this line less the other, so that a positive one is a higher binding energy. Its initial-state part is the change in the depth of the shell's Kohn–Sham level without a hole, and its final-state part is the rest, which is negative where the hole is better screened. Satellites, multiplets and vibrations are left out.", "method": "Plane-wave PAW DFT in VASP 6.6.1, in r²SCAN, HSE06 and PBEsol, all on that one structure, with a cutoff of 450 eV, real-space projectors, Gaussian smearing of 0.05 eV, the Γ point, and the Coulomb kernel cut off across the vacuum. The PAW files are N_GW, Al_GW, H, O and C. Each energy is the difference of two self-consistent total energies, with and without the hole (ΔSCF). The hole is spherical and has no spin, and the rest of the core is frozen. The runs have no spin. The electron leaves the slab. Our own classical correction turns the thin slab, with a hole in every cell, into a thick solid with one hole. It treats the hole as a charge in a layered dielectric (after Komsa and Pasquarello, Phys. Rev. Lett. 110, 095505, 2013), whose permittivity is the slab's own answer to a field in r²SCAN. With a hole the bands' fillings are held, with few or no empty bands, so VASP's warnings of too few bands and of their order are expected. The energy is minimised until a step gains under 3 meV, or for at most 16 steps (twice, if those still gain over 30), in PBEsol from the ground state's orbitals, and then in each other functional from the last one's. That aims at the state which grows out of the ground state, though where the hole pulls an empty level down, electrons can drift into it. Charges are Bader's, from critic2, and count the hole's own. They're only a rough guide to a shift, since a hole makes its atom's basin swell, and the border between two atoms of one element moves easily. So a species' gain of Bader electrons overstates what the hole draws from the slab, most of all where its atom is bonded to the surface. A bond here is a distance within about 0.4 Å of the sum of two covalent radii.", "scale": "The calculation gives only differences, so each functional is made to match one measured line of each element, which no shift depends on: O 1s at 539.9 eV in H2O gas (as given by Ozaki et al., 2016); C 1s at 290.84 eV in CH4 gas (as given by Wang and Chong, 2025); Al 2p3/2 at 72.7 eV from the Fermi level in aluminium (as given by Preobrajenski et al., 2021), with HSE06 made to match r²SCAN on AlCl3 gas instead; N 1s at 405.52 eV in NH3 gas (as given by Jana and Herbert, 2023). ", "known_errors": "Our lab check was on OH, water and small molecules on oxides, half of them on TiO₂. r²SCAN missed 14 measured shifts between two lines of one element in one sample by 0.30 eV on average, or 11% of their mean size (HSE06 by 0.31 eV and PBEsol by 0.29 eV), and by 1.1 at most, and had the right sign in 14 of the 14 of 0.2 eV or more. It missed 4 distances between lines of unlike elements by 0.34 eV on average, or 0.16% (HSE06 by 0.26 eV and PBEsol by 0.53 eV), and by 0.5 at most. That met our own marks. It had no case like this one, with such a species on this sort of substrate, so these values' errors may be larger. The scale of Al is set in a metallic crystal, and carries over to other materials less well. On such scales r²SCAN's binding energies of gases were off from measurements by -0.1 to +0.1 eV for Sn, -1.2 to -0.3 eV for Ti, -1.1 to -0.3 eV for Cr, +0.3 to +0.4 eV for Fe and +0.2 to +0.9 eV for Co (at most 0.3%), and no other element was tested. A distance between such a line and another element's has that error too, and shifts between like compounds should be surer. On the molecules by which we chose the PAW files, r²SCAN's shifts differed on average from those of all-electron PySCF, whose whole core relaxes, by 0.03 eV for O (2%; 8 molecules; 0.05 eV in the final-state part alone), 0.05 eV for C (1%; 10 molecules; 0.03 eV in the final-state part alone), 0.15 eV for Al (6%; 6 molecules; 0.09 eV in the final-state part alone) and 0.04 eV for N (1%; 8 molecules; 0.02 eV in the final-state part alone). In tests on a few insulators and semiconductors, a line moved by 0.03 eV on average and 0.16 at most with the holes twice as far apart, at the same coverage (21 holes, in PBEsol); by 0.03 eV on average and 0.10 at most with a thicker slab (9 holes, in PBEsol); by 0.01 eV on average and 0.08 at most with a finer k-mesh (15 holes, in PBEsol); by 0.03 eV on average and 0.13 at most with a cutoff of 600 eV and exact projectors (9 holes, in r²SCAN). Between our thin slabs of one compound, the distance of the substrate's own lines from each other varies by up to about 0.4 eV (0.7 in SrTiO₃). No shift of a surface species from a free molecule was checked against measurements, and such a one also has the error of the face's vacuum level. The lines are for this coverage, and include the field of the species in the other cells. In three PBEsol tests outside metals, a quarter of the coverage moved a line by 0.14 to 0.37 eV, or 14 to 27% of the species' change to the vacuum level. A line also depends on its structure: bonds 0.02 Å shorter moved one molecule's Hf 4f by 0.22 eV.", "substrate": {"about": "Its own lines are of a hole on one atom near the clean slab's middle, which is only 6 Å under its outermost atoms, moved by their initial-state shifts to the mean of that element's atoms there.", "doubt": "This polar slab has a field of its own, which tilted the inner levels by about 0.38 eV a bilayer in a PBEsol test of one ending. That lowers the top's lines against the substrate's own by roughly 0.55 eV, which isn't taken out, and can be most of a shift.", "binding_energy_eV": {"Al 2p3/2": {"r²SCAN": 77.44, "HSE06": 77.35, "PBEsol": 77.28}, "N 1s": {"r²SCAN": 400.7, "HSE06": 400.76, "PBEsol": 400.84}}, "standard_deviation_of_those_atoms'_levels_in_r²SCAN_eV": {"Al": 0.2, "N": 0.01}, "electronic_permittivity_in_the_slab's_middle_in_r²SCAN": 4.3, "change_of_the_vacuum_level_from_the_clean_face's_in_r²SCAN_eV": 0.37}, "lines": [{"line": "O 1s", "atom": "O1", "which_is": "O in CO2, bonded to C, and to Al of the surface", "atoms_like_it_with_itself": 1, "bond_lengths_ang": {"C": [1.32], "surface Al": [1.77]}, "height_over_the_clean_face's_outermost_heavy_atom_ang": -0.1, "binding_energy_eV": {"r²SCAN": 536.14, "HSE06": 536.07, "PBEsol": 536.14}, "shifts": [{"from": "free CO2's O bonded to C", "eV": {"r²SCAN": -5.3, "HSE06": -5.35, "PBEsol": -5.28}, "initial-state_part_in_r²SCAN_eV": -2.74, "final-state_part_in_r²SCAN_eV": -2.56}], "in_r²SCAN": {"bader_charge_without_and_with_the_hole_e": [-1.42, -0.8], "species'_gain_of_bader_electrons_with_the_hole": 0.35, "correction_for_the_hole's_images_already_included_eV": 3.37}}, {"line": "C 1s", "atom": "C2", "which_is": "C in CO2, bonded to 2 O, and to N of the surface", "atoms_like_it_with_itself": 1, "bond_lengths_ang": {"O": [1.23, 1.32], "surface N": [1.36]}, "height_over_the_clean_face's_outermost_heavy_atom_ang": 1.2, "doubt": "Its energy was slow to settle, probably as electrons drifted into a level that the hole pulls down. So every functional's value may include some or all of that transfer, and a measured line may be split, or lie higher. ", "binding_energy_eV": {"r²SCAN": 293.46, "HSE06": 293.72, "PBEsol": 293.26}, "shifts": [{"from": "free CO2's C bonded to 2 O", "eV": {"r²SCAN": -4.17, "HSE06": -4.2, "PBEsol": -4.12}, "initial-state_part_in_r²SCAN_eV": -1.46, "final-state_part_in_r²SCAN_eV": -2.71}], "in_r²SCAN": {"bader_charge_without_and_with_the_hole_e": [2.15, 0.77], "species'_gain_of_bader_electrons_with_the_hole": 0.98, "correction_for_the_hole's_images_already_included_eV": 3.52}}, {"line": "O 1s", "atom": "O3", "which_is": "O in CO2, bonded to C", "atoms_like_it_with_itself": 1, "bond_lengths_ang": {"C": [1.23]}, "hydrogen_bonds": ["accepted from N, 1.85 Å from the H"], "height_over_the_clean_face's_outermost_heavy_atom_ang": 1.8, "binding_energy_eV": {"r²SCAN": 535.45, "HSE06": 535.42, "PBEsol": 535.51}, "shifts": [{"from": "free CO2's O bonded to C", "eV": {"r²SCAN": -5.99, "HSE06": -6.01, "PBEsol": -5.91}, "initial-state_part_in_r²SCAN_eV": -3.61, "final-state_part_in_r²SCAN_eV": -2.38}], "in_r²SCAN": {"bader_charge_without_and_with_the_hole_e": [-1.25, -0.7], "species'_gain_of_bader_electrons_with_the_hole": 0.37, "correction_for_the_hole's_images_already_included_eV": 3.56}}, {"line": "Al 2p3/2", "atom": "Al4", "which_is": "surface Al bonded to 3 N, and to O of the species", "atoms_like_it_with_itself": 1, "bond_lengths_ang": {"N": [1.88, 1.88, 1.88], "species O": [1.77]}, "height_over_the_clean_face's_outermost_heavy_atom_ang": -1.9, "binding_energy_eV": {"r²SCAN": 77.63, "HSE06": 77.56, "PBEsol": 77.46}, "shifts": [{"from": "the substrate's own line", "eV": {"r²SCAN": 0.2, "HSE06": 0.21, "PBEsol": 0.18}, "initial-state_part_in_r²SCAN_eV": -0.01, "final-state_part_in_r²SCAN_eV": 0.21}], "in_r²SCAN": {"bader_charge_without_and_with_the_hole_e": [2.43, 2.77], "correction_for_the_hole's_images_already_included_eV": 3.13}}, {"line": "N 1s", "atom": "N5", "which_is": "surface N bonded to 2 H, and to C of the species", "atoms_like_it_with_itself": 1, "bond_lengths_ang": {"H": [1.01, 1.04], "species C": [1.36]}, "hydrogen_bonds": ["accepted from N, 2.09 Å from the H", "donated to N, 1.81 Å from the H"], "height_over_the_clean_face's_outermost_heavy_atom_ang": 1.8, "binding_energy_eV": {"r²SCAN": 403.63, "HSE06": 403.66, "PBEsol": 403.61}, "shifts": [{"from": "the substrate's own line", "eV": {"r²SCAN": 2.93, "HSE06": 2.91, "PBEsol": 2.77}, "initial-state_part_in_r²SCAN_eV": 1.61, "final-state_part_in_r²SCAN_eV": 1.32}], "in_r²SCAN": {"bader_charge_without_and_with_the_hole_e": [-1.39, -1.29], "correction_for_the_hole's_images_already_included_eV": 3.61}}], "agreement_of_the_functionals": {"shifts_whose_sign_they_agree_on": 5, "shifts_whose_sign_they_disagree_on": 0, "their_mean_span": "0.09 eV, or 2% of the shifts' mean size"}, "clean_face's_top_atoms'_binding_energies_in_r²SCAN_eV": ["N bonded to 2 H and Al, 0.0 Å deep: 401.50", "Al bonded to 4 N, 1.8 Å deep: 77.08", "N bonded to 3 H and Al, 0.0 Å deep: 403.39", "N bonded to 4 Al, 2.5 Å deep: 400.50"], "structure": {"about": "In Å, with z along the outward normal. The atoms with lines are numbered, and the rest of the species and the slab's nearest atoms follow.", "cell_ang": [[10.752, 0.0, 0.0], [-5.376, 9.311, 0.0], [0.0, 0.0, 24.0]], "atoms": ["O1 0.00 0.00 0.00", "C2 0.06 0.06 1.31", "O3 1.10 0.24 1.95", "Al4 0.04 0.07 -1.77", "N5 -1.15 -0.06 1.93", "H -1.11 -0.14 2.93", "H -1.90 -0.53 1.39", "H 2.12 1.12 0.69", "N -0.84 -1.48 -2.37", "N -0.84 1.62 -2.37", "N 1.82 0.07 -2.38", "H -1.95 1.34 0.60", "H 2.73 -0.66 0.51", "H -0.04 -2.25 0.70", "H 0.64 2.47 0.56", "H -1.82 -2.11 0.31", "N -2.64 -1.54 0.08", "N 2.85 1.44 0.06", "H 1.90 -2.11 0.40", "N -2.70 1.79 0.07", "Al -0.85 -1.48 -4.25", "N 0.07 -3.06 0.10", "Al -0.84 1.62 -4.26", "Al 1.84 0.07 -4.27", "N 2.72 -1.59 0.08", "Al -2.64 1.63 -1.85", "Al 0.04 -3.03 -1.75", "Al -2.65 -1.48 -1.78", "N 0.04 0.07 -4.88"]}, "run_times": ["the ground state of a slab in VASP, in PBEsol and then r²SCAN and then HSE06, with its answer to a field (147 atoms): 835 s on 16 vCPUs (AMD EPYC).", "a core hole of a slab in VASP, in PBEsol and then r²SCAN and then HSE06, 5 runs (147 atoms): 375 to 645 s each on 16 vCPUs (AMD EPYC, Intel Xeon)."]}